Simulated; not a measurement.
{"formula": "Ca4GdO(BO3)3", "space_group": "Cm", "property": "the elastic constants, and the bulk, shear and Young's moduli, in a hybrid", "method": {"name": "small strains in a hybrid, starting from the crystal as relaxed in r²SCAN0", "program": "dft", "run_in": "r²SCAN0", "as_run": ["The DFT code strained the relaxed crystal in r²SCAN0. Its stresses aren't corrected for its coarse k-mesh, since r²SCAN may not hold this insulator's state."], "in_general": "The crystal is strained slightly along each independent direction, in the hybrid that relaxed it and its own magnetic order. Each cell's atoms are relaxed on a coarse k-mesh, and r²SCAN's change of stress on a fine one corrects for that, except in a magnetic or correlated insulator, or where a strain nearly closes r²SCAN's gap. The moduli are Hill's means at 0 K. The DFT code relaxes the crystal and each strained cell's atoms, and gives the stresses. Our own scripts combine them and fit the constants."}, "caution": "Some of these results are doubtful; see the notes after them.", "structure": {"cell": {"a": 8.05, "b": 15.941, "c": 3.545, "beta": 101.35}, "sites": [["Ca", "4b", 0, 0.1127, 0], ["Ca", "4b", 0.123, 0.3174, 0.3292], ["Gd", "2a", 0.3596, 0, 0.6733], ["B", "2a", 0.7343, 0, 0.3733], ["B", "4b", 0.3094, 0.1944, 0.7546], ["O", "2a", 0.1857, 0, 0.0926], ["O", "2a", 0.5605, 0, 0.2772], ["O", "4b", 0.1526, 0.1718, 0.5575], ["O", "4b", 0.3201, 0.4255, 0.421], ["O", "4b", 0.3277, 0.2688, 0.9493], ["O", "4b", 0.4471, 0.1431, 0.7528]], "relaxed_in": "r²SCAN0", "starting_structure": "a measured one from the Crystallography Open Database"}, "values": {"bulk_modulus_in_GPa": 112, "shear_modulus_in_GPa": 46, "Young's_modulus_in_GPa": 122}, "notes_on_the_results": {"notes": ["The DFT code strained the relaxed crystal in r²SCAN0. Its stresses aren't corrected for its coarse k-mesh, since r²SCAN may not hold this insulator's state.", "Elastic constants in GPa (atoms relaxed under strains of about 1%, x along a and y in the plane of a and b): C₁₁ = 182, C₁₂ = 71.2, C₁₃ = 87.7, C₂₂ = 186, C₂₃ = 72.2, C₃₃ = 174, C₄₄ = 31.0, C₅₅ = 47.8, C₆₆ = 55.7, C₁₅ = 2.7, C₂₅ = 0.0, C₃₅ = 5.2, C₄₆ = 4.9.", "A polycrystal, by Hill's mean: bulk modulus 112 GPa, shear modulus 46.3 GPa, Young's modulus 122 GPa, Poisson's ratio 0.32."]}, "run_times": {"this_calculation": ["r²SCAN0 relaxation in a fixed cell for the elastic constants, 9 runs (36 atoms, 9 k-points, spin-polarised): from 12 min (4 steps) to 46 min (10 steps) on 16 vCPUs (AMD EPYC), summing to 4.0 h."]}}